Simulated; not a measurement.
{"formula": "NiAu2", "space_group": "I4/mmm", "property": "electric field gradients and quadrupole couplings", "method": {"name": "r²SCAN", "program": "our DFT code", "known_error": "These runs use our DFT code's usual PAW data, as the ground state did."}, "notes": ["The gradients are for atoms at rest. Vzz is the tensor's principal value of largest size. A coupling is the size of eQVzz/h, for the isotope's tabulated quadrupole moment Q (Stone, IAEA, INDC(NDS)-0833, 2021).", "Spin–orbit coupling is left out, which can move the gradients at and beside Au. In our tests it moved some heavy elements' by next to nothing, and Bi's in Bi₂Se₃ by over half.", "The gradients are those of the magnetic state, whose order, uneven filling of the orbitals or slight distortion can give a site a gradient or an asymmetry that the structure's symmetry forbids. Where it makes a site's atoms differ, the largest is given. An NQR line leaves out the hyperfine field of that order, which would split it."], "caution": "Some of these results are doubtful; see the notes after them.", "values": {"sites": {"Ni": {"Vzz_1e21_V_per_m2": -9.23, "asymmetry": 0.11, "isotope": "61Ni", "quadrupole_coupling_size_MHz": 36.1, "highest_NQR_line_MHz": 18.1}, "Au": {"Vzz_1e21_V_per_m2": 2.66, "asymmetry": 0.16, "Vzz_axis": "at 41° to its shortest bond (to Ni)", "isotope": "197Au", "quadrupole_coupling_size_MHz": 35.2, "highest_NQR_line_MHz": 17.7}}}, "structure": {"cell": {"a": 2.887, "c": 11.031}, "sites": [["Ni", "2a", 0, 0, 0], ["Au", "4e", 0, 0, 0.3466]], "relaxed_in": "r²SCAN", "starting_structure": "a calculated one from the Alexandria database"}, "ground_state": {"method": "r²SCAN", "program": "our DFT code", "energy_above_hull_meV_per_atom": 77, "magnetic_order": "antiferromagnetic"}, "notes_on_the_results": {"notes": ["By Löwdin's projections in our DFT code, Au's d orbitals hold 9.74 electrons, and dxy + dx²−y² − (dxz + dyz)/2 − dz² is 0.00, with z along the axis of Vzz. These counts move charge from anions to cations, so they compare only between sites with like neighbours, and to about 0.03 electron. A positive imbalance makes Vzz more positive, but uneven p orbitals, which aren't counted, often outweigh it.", "The gradient at Au is less sure than the known error says. Those of linear gold(I) were 11 to 38% too small, and those of square-planar gold(III) up to 1.9 mm/s off, most of all where the measured one is near zero.", "The gradient at Ni is less sure than the known error says. In our repeats of gradients over 0.3 × 10²¹ V/m² that passed our other checks, our DFT code's and VASP's sizes differed by over a quarter at 17 of 48 sites of Ni, against 4% of the sites of most other elements.", "At Ni, a coarser mesh of k-points may change the gradient by up to a quarter, or by 0.04 × 10²¹ V/m² where it is small.", "The remaining notes are on the crystal's structure and ground state.", "Only some starts reach its moments, and DFT often gives such a metal moments that the real one lacks, so this one's may not be real.", "In its magnetic order, a distortion strains the crystal by up to 0.6%, which is averaged out in the structure that is given."]}, "run_times": {"this_property": ["Our DFT code, r²SCAN single point with electric field gradients (6 atoms, 4,320 k-points, spin-polarised): 39 s on 16 vCPUs (AMD EPYC).", "Our DFT code, r²SCAN single point with electric field gradients on a coarser k-mesh as a check (6 atoms, 2,304 k-points, spin-polarised): 43 s on 16 vCPUs (Intel Xeon).", "Our DFT code, r²SCAN single point (6 atoms, 972 k-points, spin-polarised): 6.9 min on 16 vCPUs (Intel Xeon).", "Together these used 2.2 vCPU-hours."]}}